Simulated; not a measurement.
{"formula": "MgPt2Al5", "space_group": "Immm", "property": "optical response and colour of a metal", "method": {"name": "r²SCAN", "program": "dft", "known_error": "In our tests on 21 metals, its reflectance near 633 nm missed the measured one by 4 percentage points in the median, but by 19 to 28 in copper, TiN and AuAl₂, and in an earlier test by 38 in VN."}, "notes": ["The spectrum is that of independent particles, without local fields or spin–orbit coupling. The free electrons' damping isn't calculated, but taken as 0.1 eV. The transitions between bands are smeared by 0.1 eV, and their lifetimes, which would smooth peaks and dips, are left out.", "A reflectance is a flat surface's at normal incidence, and the colour is that of its mirror reflection in daylight. They and ε are means over polarisations. The film is free-standing and has that mean ε, and the sunlight is AM1.5G. The sphere is far smaller than the wavelength, and a value for a range is a mean over photon energy.", "The lowest plasmon is taken as the first energy at which ε₁ rises through zero with an ε₂ under 2, or under 5 if that zero is sharp. The strongest peak of energy loss can lie far higher. Over 8 eV ε₁ often grazes zero, so the plasmon can be many eV wide, and another zero could have counted. Its energy hasn't been tested against measurement."], "structure": {"cell": {"a": 3.746, "b": 7.874, "c": 9.282}, "sites": [["Mg", "2a", 0, 0, 0], ["Pt", "4j", 0.5, 0, 0.2357], ["Al", "2d", 0.5, 0, 0.5], ["Al", "8l", 0, 0.1893, 0.3466]], "relaxed_in": "r²SCAN", "starting_structure": "a calculated one from the Alexandria database"}, "values": {"unscreened_plasma_energy_of_free_electrons_eV": 5.43, "least_unscreened_plasma_energy_over_polarisations_eV": 4.85, "polarisation_of_plasmon_and_onset": "along a", "lowest_plasmon_eV": 17.28, "interband_onset_eV": null, "reflectance_percent": {"450 nm": 57, "550 nm": 61, "633 nm": 63, "650 nm": 64}, "permittivity_at_633_nm": {"ε1": -7.4, "ε2": 21}, "interband_ε2": {"0.5 eV": 44, "0.75 eV": 35, "1 eV": 35, "1.25 eV": 36, "1.5 eV": 29, "2 eV": 20, "3 eV": 12, "5 eV": 7.4}, "plasmonic_quality_−ε1/ε2_at_633_nm": 0.35, "colour_CIELAB": {"L*": 82, "a*": 2, "b*": 4, "C*": 4}, "sunlight_absorbed_by_an_opaque_piece_percent": 36, "daylight_through_a_10_nm_film_percent": 24, "width_of_hyperbolic_range_eV": 0.0, "absorption_of_a_small_sphere_in_water_um2_per_um3": {"400 to 700 nm": 16, "700 to 1350 nm": 4.4}, "mean_interband_ε2_from_800_to_2500_nm": 35}, "ground_state": {"method": "r²SCAN", "program": "dft", "energy_above_hull_meV_per_atom": 89, "magnetic_order": "none"}, "notes_on_the_results": {"notes": ["The free electrons' plasma energy is 5.43 eV (6.4 along a, 4.9 along b and 4.9 along c). The plasmon is given for light polarised along a, where the crystal conducts best. With the transitions between bands, the lowest plasmon lies at 17.28 eV, where that polarisation's ε₁ rises through zero and ε₂, with the free electrons' part, is 0.54.", "For light polarised along a, the ε₂ of the transitions between bands is already over 1 at 0.3 eV, the lowest energy that is looked at, so no onset is given. A clear window, in which it stays under 1 just above the plasmon, is looked for only where the plasmon lies under 5 eV.", "At 633 nm, by axis, ε is −12 + 21i along a, 3.4 + 23i along b and −13 + 19i along c. Depending on the polarisation, it reflects 68% along a, 54% along b and 69% along c, a contrast of 15 points.", "The absorption of a small sphere of it in water has no strong, clear peak between 0.5 and 5 eV, but rises to 71 μm² per μm³ by 5 eV. The sphere's plasmon needs ε₁ near −3.5 and a small ε₂.", "From 2.50 eV to 3.25 eV, ε₁ is negative for one polarisation and positive for another, and that is the widest of several such stretches. But to count as hyperbolic it has to be larger in size than ε₂ in both, and no such range is 0.05 eV wide. Within that stretch it comes nearest at 2.92 eV, where ε is −8.6 + 9.3i along a, 3.8 + 15i along b and −5.9 + 13i along c."]}, "run_times": {"this_property": ["r²SCAN single point with independent-particle optics (8 atoms, 432 k-points, 216-point k-mesh for the optics, 83 bands, k·p interpolation between the k-points): 52 s on 4 vCPUs (Intel Xeon)."]}}